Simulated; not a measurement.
{"molecule": "CoCp(CO)(NH3)", "what": "The cross section and rate for the ionisation of ammine(carbonyl)(cyclopentadienyl)cobalt by electrons, with its polarisability, in the gas", "formula": "C6H8CoNO", "ligands": {"Cp": "cyclopentadienyl", "CO": "carbonyl", "NH3": "ammine"}, "about": "Each species is calculated as one molecule in vacuum, in its lowest form found. Molecules are chosen to fill series, and some have never been made.", "series": ["The ions of MCp(CO)(NH3), in the gas", "The ions of CoCp(CO)L (L neutral), in the gas"], "method": {"structure": "The lowest form found of the neutral, a triplet, from starts that the learned potential OrbMol-v2 proposed. It was relaxed in ωB97X-D3(BJ), in PySCF.", "cross_section": "The binary-encounter-Bethe (BEB) model of Kim and Rudd (Phys. Rev. A 50, 3954), a formula with no fitted constant, on the binding and kinetic energies of Hartree–Fock orbitals from PySCF 2.15.1. Those are in def2-TZVP. The level with the largest share (67%) of the orbital that ωB97X-D3(BJ)'s ion lacks is moved to ωB97M-V's vertical ionisation energy, as is any that lies above that, and the others keep Hartree–Fock's energies, which are often too deep. The rates depend strongly on those levels, so they're rougher than the peak. It's the total over all the ions that a collision gives, but leaves out excitation followed by autoionisation. Orbitals of like energies are listed together. Atoms beyond Ne have that basis uncontracted, and SBKJC core potentials, after Huo and Kim (Chem. Phys. Lett. 319, 576). Ionisation from those cores is left out.", "on_G₀W₀'s_levels": "The same sum, on ωB97X-D3(BJ)'s orbitals in that basis, with their binding energies from PySCF's G₀W₀ (density-fitted, by analytic continuation), and with no level moved. Each estimates a band of the photoelectron spectrum, without spin–orbit coupling, though beyond about 20 eV a real band often breaks up into satellites. Levels that DFT puts deeper than 40 eV only keep DFT's energies, and are marked so. A level's make-up is Löwdin's, in the free atoms' orbitals. Each spin has levels of its own, which only roughly stand for the ion's multiplets.", "dipole_and_polarisability": "ωB97M-V without its VV10 term, in PySCF, with all electrons in x2c-TZVPPall and diffuse functions. The polarisability is the electronic part alone, from the dipole in small static fields."}, "checks_against_measurements": ["On 1 measured peak cross section of a transition metal's compound, BEB on Hartree–Fock's levels is off by 0.30 Å² (2.0%), but that is too few to judge. BEB on G₀W₀'s levels is off by 9.7%.", "The rates, and the cross sections away from the peak, aren't checked.", "On 23 measured first photoelectron bands of transition metals' compounds (mostly closed shells), G₀W₀ is off by a mean of 0.25 eV (2.6%) and at most 0.7 eV, which passes the limit of 5% that was set beforehand. Their deeper levels aren't checked.", "On 16 measured polarisabilities (of hydrides, halides, three metallocenes and OsO4), ωB97M-V is off by a mean of 0.31 Å³ (3.6%), which passes the limit of 6% that was set beforehand, as do its trends. It had no case like this one, so this counts as unchecked."], "doubts": ["Some of these results are doubtful; see the notes after them."], "vertical_ionisation_energy_eV": {"ωB97M-V": 6.23, "PBE0-D3(BJ)": 6.27, "r²SCAN-D4": 6.13, "B2GP-PLYP-D3(BJ)": 6.1}, "Hartree–Fock_orbitals_[binding_eV,kinetic_eV,electrons]": [[7.2, 115.7, 1], [7.3, 49.0, 1, "moved to the ionisation energy"], [7.7, 39.3, 1], [7.9, 49.6, 1], [8.3, 39.7, 1], [9.8, 143.7, 1], [11.3, 184.3, 1], [12.7, 99.1, 1], [13.1, 85.9, 1], [13.6, 35.7, 3], [13.6, 63.7, 2], [13.9, 95.8, 1], [13.9, 136.6, 1], [14.2, 41.1, 1], [14.3, 54.1, 1], [14.4, 35.9, 2], [14.5, 102.2, 1], [15.0, 135.1, 1], [15.7, 121.7, 1], [16.1, 92.8, 1], [16.2, 77.1, 1], [16.4, 133.7, 1], [16.8, 51.9, 2], [17.2, 53.5, 1], [18.2, 130.8, 1], [18.5, 29.2, 1], [18.7, 34.4, 3], [18.8, 37.8, 2], [19.5, 36.3, 4], [21.1, 70.3, 2], [25.5, 41.5, 4], [31.2, 38.0, 2], [32.7, 49.1, 2], [39.9, 77.3, 2], [74.7, 113.2, 3], [83.3, 115.8, 3], [118.5, 59.8, 1], [125.7, 60.7, 1], [305.5, 435.9, 12], [424.5, 601.9, 2], [561.0, 794.4, 2]], "BEB_cross_section_Å²": {"8 eV": 0.346, "10 eV": 1.29, "12 eV": 2.22, "15 eV": 3.72, "20 eV": 7.01, "30 eV": 12.7, "50 eV": 18.0, "70 eV": 19.5, "100 eV": 19.6, "200 eV": 16.4, "500 eV": 10.2, "1000 eV": 6.33}, "its_peak": {"eV": 84, "Å²": 19.7}, "BEB_rate_coefficient_for_Maxwellian_electrons_m³_per_s": {"kT = 2 eV": {"value": 1.4e-15, "with_the_methods'_highest_and_lowest_ionisation_energies": [1.4e-15, 1.5e-15]}, "kT = 3 eV": {"value": 6.8e-15, "with_the_methods'_highest_and_lowest_ionisation_energies": [6.8e-15, 7e-15]}, "kT = 5 eV": {"value": 3.1e-14, "with_the_methods'_highest_and_lowest_ionisation_energies": [3.1e-14, 3.2e-14]}, "kT = 10 eV": {"value": 1.4e-13, "with_the_methods'_highest_and_lowest_ionisation_energies": [1.4e-13, 1.4e-13]}}, "on_G₀W₀'s_levels": {"G₀W₀_levels_[binding_eV,kinetic_eV,electrons,make-up]": [[6.3, 100.1, 1, "63% C 2p, 23% Co 3d"], [6.7, 123.7, 1, "56% Co 3d, 34% C 2p"], [6.9, 154.7, 1, "73% Co 3d, 21% C 2p"], [7.2, 66.9, 1, "80% C 2p"], [7.6, 130.9, 1, "59% Co 3d, 32% C 2p"], [7.9, 104.5, 1, "52% C 2p, 45% Co 3d"], [8.2, 82.2, 1, "63% C 2p, 34% Co 3d"], [8.2, 184.3, 1, "84% Co 3d"], [8.6, 188.3, 2, "87% Co 3d"], [9.6, 120.2, 1, "44% Co 3d, 36% C 2p"], [9.8, 171.1, 1, "76% Co 3d, 20% C 2p"], [12.4, 38.6, 5, "67% C 2p"], [12.5, 46.7, 1, "46% C 2p, 35% N 2p"], [13.0, 36.5, 4, "68% C 2p"], [13.1, 44.8, 1, "65% C 2p, 25% H 1s"], [13.2, 65.5, 1, "33% C 2p, 33% N 2p"], [14.8, 62.7, 1, "30% C 2p, 27% O 2p"], [14.9, 51.4, 2, "44% O 2p, 32% C 2p"], [15.0, 55.0, 3, "65% O 2p, 30% C 2p"], [17.0, 29.2, 2, "46% C 2p, 30% H 1s"], [17.4, 36.4, 4, "43% C 2p, 24% H 1s"], [17.6, 36.3, 4, "53% N 2p, 30% H 1s"], [18.2, 68.3, 2, "48% O 2p, 23% C 2s"], [21.8, 42.0, 4, "55% C 2s, 30% C 2p"], [26.2, 38.7, 2, "64% C 2s, 25% C 2p"], [28.8, 49.9, 2, "60% N 2s, 36% H 1s"], [33.9, 78.5, 2, "58% O 2s"], [65.8, 113.5, 3, "99% Co 3p", "DFT's"], [68.9, 114.8, 3, "99% Co 3p", "DFT's"], [103.9, 59.8, 1, "98% Co 3s", "DFT's"], [106.8, 60.3, 1, "98% Co 3s", "DFT's"], [279.6, 435.4, 12, "99% C 1s", "DFT's"], [393.2, 601.4, 2, "100% N 1s", "DFT's"], [524.4, 793.7, 2, "100% O 1s", "DFT's"]], "BEB_cross_section_Å²": {"8 eV": 0.345, "10 eV": 1.29, "12 eV": 2.29, "15 eV": 4.45, "20 eV": 8.81, "30 eV": 15.6, "50 eV": 21.6, "70 eV": 23.3, "100 eV": 23.3, "200 eV": 19.5, "500 eV": 12.1, "1000 eV": 7.54}, "its_peak": {"eV": 83, "Å²": 23.5}, "BEB_rate_coefficient_for_Maxwellian_electrons_m³_per_s": {"kT = 2 eV": 1.5e-15, "kT = 3 eV": 7.7e-15, "kT = 5 eV": 3.7e-14, "kT = 10 eV": 1.7e-13}, "agreement": "Its first level, at 6.31 eV, is 1% above ωB97M-V's vertical ionisation energy without its spin–orbit shift. Its peak is 19% above that on Hartree–Fock's levels, and its rate at kT = 3 eV is 12% above theirs."}, "in_ωB97M-V": {"dipole_moment_D": 4.93, "mean_polarisability_Å³": 16.5}, "atoms_in_ωB97X-D3(BJ)_Å": "Co 0.000 0.000 0.000; C -1.441 -0.805 1.481; C -1.431 -1.723 0.395; C -0.115 -2.254 0.276; C 0.681 -1.688 1.312; C -0.137 -0.800 2.065; H -2.307 -0.247 1.838; H -2.277 -1.957 -0.252; H 0.219 -2.982 -0.464; H 1.732 -1.914 1.502; H 0.167 -0.235 2.948; C -0.398 0.263 -1.753; O -0.738 0.256 -2.849; N 1.622 1.433 0.402; H 1.362 2.406 0.272; H 1.960 1.321 1.351; H 2.390 1.237 -0.231", "notes_on_the_results": {"doubts": ["The methods disagree on the spin of CoCp(CO)(NH3): the singlet is lower in r²SCAN-D4 and B2GP-PLYP-D3(BJ), by up to 1.28 eV. The relaxed CoCp(CO)(NH3) is taken as the triplet in every method.", "In the reference determinant of B2GP-PLYP-D3(BJ), CoCp(CO)(NH3) is a mixture of spins (⟨S²⟩ is 2.51, against 2.00 for a pure triplet), which makes B2GP-PLYP-D3(BJ) less sure.", "In the reference determinant of B2GP-PLYP-D3(BJ), CoCp(CO)(NH3)⁺ at the neutral's structure is a mixture of spins (⟨S²⟩ is 1.30, against 0.75 for a pure doublet), which makes B2GP-PLYP-D3(BJ) less sure."]}, "run_times": ["ωB97X-D3(BJ) relaxations of a neutral species, with its vibrations, and its single points in four functionals and with spin–orbit coupling, and its ions at that structure, its Hartree–Fock orbitals and its dipole in small fields, in PySCF (17 atoms): 2,971 s on 8 vCPUs (AMD EPYC).", "ωB97X-D3(BJ) single points of a neutral and its cation, with the neutral's Hartree–Fock orbitals and G0W0 levels, in PySCF (17 atoms): 384 s on 8 vCPUs (AMD EPYC)."]}